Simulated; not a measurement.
{"what": "Modifying a surface, as before an etch: added F, on bare Pd(100)", "coverage": "12 F atoms in the cell, which is 9.9 per nm², or 3/4 for each (1×1) cell of the unreconstructed face", "series": "The coverage changes, through 1, 4, 8, 12, 16, 24 and 32 in the cell.", "method": "Plane-wave PAW DFT in our DFT code, with a smooth cutoff centred on 570 eV, a Γ-centred 3×3 mesh, a dipole correction, and Gaussian smearing of 0.2 eV, extrapolated to zero. Slabs and gases were relaxed in r²SCAN+rVV10. RPBE and rev-vdW-DF2 are single points on the r²SCAN+rVV10 structures and lattice, and of those only rev-vdW-DF2 has dispersion. The cell keeps the untreated lattice, so a modified layer can be strained. Energies have no zero-point, thermal or spin–orbit terms, and none is a barrier. Each slab's energy had a search for lower electronic states, spin-polarised ones included. Each gas is the lowest of a few shapes, in each functional's own lowest spin, which needn't be the measured ground state.", "starting_surface": "Pd₈₀, over 121.1 Å². The slab was cut from the bulk crystal, with 5 atomic layers. The lowest 2 are held at the bulk's places.", "search": "Basin hopping with short anneals, on the learned potentials PET-MAD-XS and PET-MAD-S (1.6), which have no spin, tried 18,625 structures, with the added atoms on the surface, in its bonds and beneath it. From the lowest, 200 more were tried on another learned potential. The lowest structures at a lower coverage (repeated at other sites) and with other added elements were also tried here, first on a learned potential. The surface's own atoms could move, but none was added or lost. A structure didn't count if a molecule had come off, if two like added atoms had bonded, if one lay among the held atoms, or if it stood over 6 Å above the starting top. DFT calculated 20 of them and relaxed 17, with PET-MAD-S choosing the optimiser's steps. The lowest in this cell needn't be the real surface's form, nor one that it can reach.", "known_errors": "This kind's check against measurements passed for structures, and missed for energies and levels. In r²SCAN+rVV10, 25 bond lengths of adatoms on metals, Si and Ge were off by a mean 1.3% (0.03 Å), and the commonest site was right in all 30 layers, though for I on Ni(100) the lowest structure was a rebuilt one, and not the measured overlayer. It overbound H, O, Cl and I on metals by a mean 12% of the bond to the free atom (0.41 eV in 14 cases, against a mark of 8%), and by 28% in the four with a halogen. On those 14, rev-vdW-DF2 erred by 12% and RPBE by 5%. They take the lowest calculated coverage, which can be below the measured one. In r²SCAN+rVV10, eight changes of a work function, ionisation energy or electron affinity were off by a mean 38% (0.51 eV, against a mark of 25%), and 11 of 12 measured signs were right. The largest error was 87% (2.6 eV), for O on diamond, where the search found a rebuilt layer that the real surface needn't have. Against nine measured enthalpies of reactions among main-group gases, the bare electronic energies were off by a mean 2% (0.16 eV) in r²SCAN+rVV10, 8% in RPBE, 5% in rev-vdW-DF2 and 2% in HSE06. Against four of tungsten's fluorides, which also lack spin–orbit coupling, r²SCAN+rVV10 overbound by a mean 7% (0.9 eV). Removal energies haven't been checked against measurements, and aren't etch rates. They can jump by several eV between coverages, with how well the hole heals. Of about 1,600 whose remaining atoms another calculation also reached, a fifth were over 10% lower with the rest in its lowest known form. RPBE's removal energies can be far below the others'. In one test each on Si, TiN and HfO₂, relaxing the slabs in RPBE at its own volume raised them by 1, 5 and 19% (up to 0.65 eV), which closed under a fifth of that difference. A second search, twice as hard and from another seed, ended over 0.05 eV a cell above or below the first in 3 of 78 plain overlayers, and in 33 of 76 rebuilt layers. Those 33 differed by a median 3% of the mean reaction energy (0.04 eV), and four by over 10%. On the same structures and one k-point, VASP differed from our DFT code by a mean 0.7% in both 173 reaction energies (0.01 eV) and 100 removal energies (0.03 eV). Lower structures can still have been missed. A rebuilt layer's shift of levels depends on the structure that its search ended in, which all the methods share. In 76 such layers a second search moved it by a mean 22% (0.24 eV) in r²SCAN+rVV10, and by up to 2 eV, with a change of sign. It moved 78 plain overlayers' shifts by a mean 4%, and seven of those by 0.05 to 0.5 eV.", "doubts": ["Some of these results are doubtful; see the notes after them."], "lowest_structure_in_r²SCAN+rVV10": "Back bonds broken in the cell: 11. Added atoms that lie beneath a neighbour: 0. Atoms other than H, N, O, S and halogens that lie over 1.2 Å from the starting places that they best match: 2 Pd (up to 1.8 Å; 2 lifted by over 1.5 Å, and at most 1.7).", "reaction_energies_eV (negative is downhill)": [{"reaction": "1/2 F₂(g) → F(surface)", "mean_from_the_starting_surface": {"r²SCAN+rVV10": -2.46, "RPBE": -1.82, "rev-vdW-DF2": -2.13}, "methods_on_its_sign": "they agree", "mean_from_8_to_12_in_the_cell": {"r²SCAN+rVV10": -2.18, "RPBE": -1.45, "rev-vdW-DF2": -1.72}}, {"reaction": "F(g) → F(surface)", "mean_from_the_starting_surface": {"r²SCAN+rVV10": -3.32, "RPBE": -2.8, "rev-vdW-DF2": -3.31}, "methods_on_its_sign": "they agree"}, {"reaction": "HF(g) → F(surface) + 1/2 H₂(g)", "mean_from_the_starting_surface": {"r²SCAN+rVV10": 0.35, "RPBE": 0.88, "rev-vdW-DF2": 0.58}, "methods_on_its_sign": "they agree"}], "taking_off_an_atom": {"about": "The energy to take one atom of the surface into the gas, alone or with ligands from within 5 Å. PET-MAD-S ranked up to 12 unlike atoms that have enough within that reach, mostly with only their own and the nearest others, and DFT relaxed what the easiest of those left behind. That had no further search, so each value is an upper bound on its reaction's energy in this cell. A lone atom was taken from a modified site. Bonds and moves are net changes, since a like atom can drop into the hole. Only these products were tried.", "from_this_surface": [{"leaves_as": "Pd(g)", "its_unpaired_electrons_in_r²SCAN+rVV10": 0, "energy_eV": {"r²SCAN+rVV10": 4.59, "RPBE": 3.1, "rev-vdW-DF2": 4.16}, "methods_on_the_sign": "they agree", "bonds_cut": {"Pd–Pd": 7, "Pd–F": 1}, "net_bonds_gained_by_the_rest": {"Pd–F": 4}, "atoms_tried": 12, "largest_move_of_the_rest_Å": 1.05, "doubts": ["Some of these results are doubtful; see the notes after them."], "notes_on_the_results": {"doubts": ["It's magnetic in r²SCAN+rVV10 (34.7 μB over all atoms) but hardly or not at all in RPBE, so that may be r²SCAN's known excess of magnetism.", "In r²SCAN+rVV10 the program warned of: unconfirmed state.", "In RPBE the program warned of: unconfirmed state.", "In rev-vdW-DF2 the program warned of: unconfirmed state."]}}, {"leaves_as": "PdF₂(g)", "its_unpaired_electrons_in_r²SCAN+rVV10": 2, "energy_eV": {"r²SCAN+rVV10": 3.63, "RPBE": 1.41, "rev-vdW-DF2": 2.81}, "methods_on_the_sign": "they agree", "bonds_cut": {"Pd–Pd": 7, "Pd–F": 3}, "net_bonds_gained_by_the_rest": {"Pd–Pd": 6}, "its_ligands": "It had 1 of its 2 ligands, and took 1 from other atoms.", "atoms_tried": 12, "largest_move_of_the_rest_Å": 1.84, "doubts": ["Some of these results are doubtful; see the notes after them."], "notes_on_the_results": {"doubts": ["It's magnetic in r²SCAN+rVV10 (34.1 μB over all atoms) but hardly or not at all in RPBE, so that may be r²SCAN's known excess of magnetism.", "In r²SCAN+rVV10 the program warned of: unconfirmed state.", "In RPBE the program warned of: unconfirmed state.", "In rev-vdW-DF2 the program warned of: unconfirmed state."]}}], "from_the_starting_surface": [{"leaves_as": "Pd(g)", "its_unpaired_electrons_in_r²SCAN+rVV10": 0, "energy_eV": {"r²SCAN+rVV10": 5.07, "RPBE": 3.61, "rev-vdW-DF2": 4.66}, "methods_on_the_sign": "they agree", "bonds_cut": {"Pd–Pd": 8}, "atoms_tried": 1, "largest_move_of_the_rest_Å": 0.07, "doubts": ["Some of these results are doubtful; see the notes after them."], "notes_on_the_results": {"doubts": ["It's magnetic in r²SCAN+rVV10 (28.3 μB over all atoms) but hardly or not at all in RPBE, so that may be r²SCAN's known excess of magnetism.", "In r²SCAN+rVV10 the program warned of: unconfirmed state.", "In RPBE the program warned of: unconfirmed state.", "In rev-vdW-DF2 the program warned of: unconfirmed state."]}}]}, "the_modified_layer": {"about": "All in r²SCAN+rVV10, as means over each group. For the surface's own atoms, two numbers are the values before and after the modification. Bonds are judged by distance. A back bond joins two of the starting surface's atoms, other than H and terminal groups, and counts as broken once it's 25% longer or another atom has gone into it. ICOHP (more negative for a stronger covalent bond, and not a bond energy) and the bond order ICOBI come from our DFT code's own, still provisional projection, and compare only between bonds of the same elements. Bader's charges are left out where their basins are in doubt. Löwdin's depend on the projection, and show only trends.", "added_atoms": [{"atoms": "11 F, bonded to 2 Pd", "height_over_those_Å": 1.04, "Bader_charge_e": -0.6, "Löwdin_charge_e": -0.53, "F–Pd": {"length_Å": 2.066, "range_Å": [1.94, 2.18], "ICOHP_eV": -1.99, "ICOBI": 0.26}}, {"atoms": "1 F, bonded to 4 Pd", "height_over_those_Å": 1.29, "Bader_charge_e": -0.63, "Löwdin_charge_e": -0.57, "F–Pd": {"length_Å": 2.351, "range_Å": [2.24, 2.51], "ICOHP_eV": -0.83, "ICOBI": 0.12}}], "lowest_and_highest_added_atom_over_the_starting_top_Å": [1.27, 1.97], "mean_distance_to_the_nearest_like_added_atom_Å": {"F": 2.9}, "the_surface's_atoms": [{"atoms": "10 Pd, bonded to 1 F of the added atoms", "rise_Å": 0.0, "Bader_charge_e": [-0.03, 0.31], "change_of_Löwdin_charge_e": 0.32, "size_of_the_Hirshfeld_moment_μB": [0.28, 0.6], "back_bonds_an_atom": {"before": 8.0, "kept": 7.9, "broken": 0.1}, "kept_back_bonds": {"to": "Pd", "length_Å": [2.744, 2.76], "ICOHP_eV": [-0.94, -0.85], "ICOBI": [0.176, 0.169]}}, {"atoms": "4 Pd, bonded to 2 F of the added atoms", "rise_Å": -0.02, "Bader_charge_e": [-0.03, 0.4], "change_of_Löwdin_charge_e": 0.4, "size_of_the_Hirshfeld_moment_μB": [0.28, 0.68], "back_bonds_an_atom": {"before": 8.0, "kept": 7.5, "broken": 0.5}, "kept_back_bonds": {"to": "Pd", "length_Å": [2.744, 2.74], "ICOHP_eV": [-0.93, -0.86], "ICOBI": [0.175, 0.169]}}, {"atoms": "2 lifted Pd, bonded to 4 F of the added atoms", "rise_Å": 1.71, "Bader_charge_e": [-0.03, 1.15], "change_of_Löwdin_charge_e": 0.97, "size_of_the_Hirshfeld_moment_μB": [0.28, 0.07], "back_bonds_an_atom": {"before": 8.0, "kept": 2.5, "broken": 5.5}, "kept_back_bonds": {"to": "Pd", "length_Å": [2.751, 3.156], "ICOHP_eV": [-1.06, -0.19], "ICOBI": [0.193, 0.04]}}], "broken_back_bonds_in_the_cell": 11, "the_cell's_net_and_summed_absolute_moments_μB": {"before": [28.15, 28.3], "after": [35.02, 35.0]}}, "levels_eV": {"work_function_before_and_after": {"r²SCAN+rVV10": [5.14, 7.03], "RPBE": [4.9, 6.64], "rev-vdW-DF2": [5.39, 7.04]}, "its_change": {"r²SCAN+rVV10": 1.89, "RPBE": 1.74, "rev-vdW-DF2": 1.65}}, "other_structures": {"others_that_r²SCAN+rVV10_relaxed_to_within_0.01_to_0.2_eV_a_cell": 8, "some_with_other_sites_or_bonds (which needn't be the next lowest)": [{"r²SCAN+rVV10_energy_above_this_one_eV_a_cell": 0.26, "added_atoms": "8 F bonded to 2 Pd; 4 F bonded to 4 Pd. Broken bonds of the surface's own: 0."}]}, "structure": {"about": "Relaxed in r²SCAN+rVV10, in Cartesian Å, and without its 32 deepest atoms.", "cell": [[11.004, 0.0, 0.0], [0.0, 11.004, 0.0], [0.0, 0.0, 27.0]], "added": ["F 4.65 6.48 11.73", "F 6.44 0.83 11.69", "F 5.98 4.06 11.61", "F 5.25 9.34 11.49", "F 8.95 10.65 11.45", "F 2.20 5.15 11.41", "F 9.51 5.48 11.30", "F 7.71 8.13 11.27", "F 3.54 2.76 11.25", "F 0.80 8.20 11.24", "F 0.00 2.25 11.13", "F 2.61 10.98 11.03"], "others": ["Pd 4.11 4.61 11.48", "Pd 7.08 9.99 11.45", "Pd 9.58 1.35 9.79", "Pd 1.38 6.81 9.79", "Pd 9.59 4.06 9.78", "Pd 9.63 6.88 9.76", "Pd 1.38 9.61 9.76", "Pd 6.89 1.49 9.75", "Pd 4.12 6.97 9.74", "Pd 6.91 4.16 9.74", "Pd 1.33 4.06 9.74", "Pd 1.40 1.35 9.74", "Pd 4.14 9.64 9.73", "Pd 6.87 6.89 9.73", "Pd 4.19 1.43 9.72", "Pd 9.68 9.56 9.71", "Pd 8.24 11.00 7.90", "Pd 2.76 5.48 7.90", "Pd 5.48 5.54 7.87", "Pd 11.00 2.73 7.87", "Pd 0.01 8.23 7.86", "Pd 5.53 0.04 7.86", "Pd 5.53 8.33 7.85", "Pd 2.75 10.99 7.84", "Pd 8.24 8.26 7.84", "Pd 5.47 2.81 7.84", "Pd 2.77 2.77 7.82", "Pd 8.24 5.49 7.81", "Pd 8.22 2.74 7.81", "Pd 10.99 5.49 7.81", "Pd 2.78 8.22 7.80", "Pd 11.00 10.99 7.79", "Pd 9.62 9.62 5.91", "Pd 1.38 4.12 5.91", "Pd 4.14 9.64 5.90", "Pd 6.86 4.14 5.90", "Pd 6.88 6.90 5.90", "Pd 4.13 6.87 5.89", "Pd 6.88 9.65 5.89", "Pd 4.12 1.39 5.89", "Pd 9.62 4.12 5.89", "Pd 4.12 4.14 5.88", "Pd 9.63 1.38 5.88", "Pd 1.37 1.37 5.88", "Pd 6.88 1.37 5.88", "Pd 1.38 9.62 5.88", "Pd 9.63 6.87 5.88", "Pd 1.38 6.87 5.88"]}, "notes_on_the_results": {"doubts": ["It's magnetic in r²SCAN+rVV10 (35.0 μB over all atoms) but hardly or not at all in RPBE, so that may be r²SCAN's known excess of magnetism.", "In r²SCAN+rVV10 the program warned of: unconfirmed state.", "In RPBE the program warned of: unconfirmed state.", "In rev-vdW-DF2 the program warned of: unconfirmed state.", "Of the starting surface: It's magnetic in r²SCAN+rVV10 (28.3 μB over all atoms) but hardly or not at all in RPBE, so that may be r²SCAN's known excess of magnetism.", "Of the starting surface: In r²SCAN+rVV10 the program warned of: unconfirmed state.", "Of the starting surface: In RPBE the program warned of: unconfirmed state.", "Of the starting surface: In rev-vdW-DF2 the program warned of: unconfirmed state."]}, "run_times": ["r²SCAN+rVV10 relaxation of the starting surface in our DFT code, with other functionals' single points (80 atoms): 10,379 s on 16 vCPUs (Intel Xeon).", "r²SCAN+rVV10 relaxations of a gas in our DFT code, with other functionals' single points, 6 runs (1 to 3 atoms): 29 to 1,939 s each on 8 vCPUs (AMD EPYC, Intel Xeon).", "relaxations with the treatment undone, on the learned potential PET-MAD-S (1.6): 32 s on 32 vCPUs (Intel Xeon Platinum 8488C).", "r²SCAN+rVV10 relaxations of the surfaces that products leave behind, in our DFT code, with other functionals' single points, 2 runs (79 to 89 atoms): 2,116 to 11,188 s each on 32 vCPUs (AMD EPYC, Intel Xeon 6975P-C).", "basin hopping on the learned potentials PET-MAD-XS and PET-MAD-S (1.6), 2 runs (92 atoms): 2,607 to 3,276 s each on 16 vCPUs (AMD EPYC).", "random changes to structures, with no calculation: 8 s on 4 vCPUs (AMD EPYC).", "relaxations with a learned potential, and not DFT, 4 runs (92 atoms): 2 to 18 s each on one shared H100.", "r²SCAN+rVV10 relaxations of a coverage's candidates in our DFT code, with other functionals' single points (92 atoms): 18,862 s on 32 vCPUs (Intel Xeon)."]}